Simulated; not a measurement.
{"formula": "Ru2ZrAl", "space_group": "P4/mmm", "property": "orbital make-up of the electronic states", "method": {"name": "r²SCAN, with Löwdin's projections of the states", "program": "our DFT code", "known_error": "In our tests on 61 crystals, our DFT code and VASP agreed within 0.05 eV on a centre and 1 point on a share nine times in ten, but another choice of orbitals often changes a share by 10 to 60% of itself, and typically moves a centre by 0.1 eV, or by 0.3 for an early metal's d and 0.7 for a metal's p."}, "notes": ["Our DFT code projects the states on free atoms' orbitals, made orthogonal by Löwdin's method, and our own script averages over energy, so counts and shares are approximate.", "A shell's centre is the mean energy of the middle 80% of its filled states, over all its element's atoms, and its marks are the means around their 10% and 90% points. Its count includes its share of the bonds, so a formally empty shell has one too.", "Energies are from the Fermi level, and states are counted down to −12 eV, or −17 for Zr 4d and Al 3p. A shell may have gaps between its marks, so its centre is a mean and needn't be a level. Weight in a distant band can pull a mark far out, and the centre too.", "Densities of states are of both spins, and are converged to about 5%, except beside narrow peaks and in dips. Those at the Fermi level are averaged over about 0.1 eV, so beside a steep edge they take in its tail.", "The rest of the states lies in shells that aren't named, such as most elements' outer s, or in no orbital, as between the atoms. Most metals' empty p shells aren't projected on, so their neighbours' counts and shares take in part of that weight."], "structure": {"cell": {"a": 4.378, "c": 3.189}, "sites": [["Ru", "2e", 0, 0.5, 0.5], ["Zr", "1a", 0, 0, 0], ["Al", "1c", 0.5, 0.5, 0]], "relaxed_in": "r²SCAN", "starting_structure": "a calculated one from the Open Quantum Materials Database"}, "values": {"filled_shells": {"Ru 4d": {"electrons_per_atom": 7.5, "centre_eV": -2.13, "lower_mark_eV": -4.0, "upper_mark_eV": -0.6}, "Zr 4d": {"electrons_per_atom": 2.9, "centre_eV": -2.81, "lower_mark_eV": -4.7, "upper_mark_eV": -0.9}, "Al 3p": {"electrons_per_atom": 2.1, "centre_eV": -3.01, "lower_mark_eV": -5.3, "upper_mark_eV": -0.8}}, "states_at_the_fermi_level_per_eV_per_atom": 0.51, "mean_states_per_eV_per_atom_in_ranges_from_the_fermi_level": {"−1.5 to 0 eV": 1.13, "−0.3 to 0 eV": 0.63, "0 to 0.3 eV": 0.45, "0 to 1.5 eV": 0.22}, "shares_at_the_fermi_level_percent": {"Ru 4d": 55, "Zr 4d": 20, "Al 3p": 12, "the rest": 13}, "states_at_the_fermi_level_per_eV_per_atom_of_its_element": {"Ru 4d": 0.56, "Zr 4d": 0.4, "Al 3p": 0.25}}, "ground_state": {"method": "r²SCAN", "program": "our DFT code", "energy_above_hull_meV_per_atom": 2, "magnetic_order": "none"}, "notes_on_the_results": {"notes": ["Within 1.5 eV of the Fermi level the density of states, per eV and atom and averaged over about 0.1 eV, is highest (1.43) at −1.40 eV. Within 1.5 eV of the Fermi level it is lowest (0.031) at +1.00 eV."]}, "run_times": {"this_property": ["Our DFT code, r²SCAN single point with density of states (4 atoms, 704 k-points, 4,725-point k-mesh for the density of states): 16 s on 4 vCPUs (AMD EPYC)."]}}